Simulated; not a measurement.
{"formula": "Sr2TcO4", "space_group": "I4/mmm", "property": "relaxed structure and formation energy", "method": {"name": "r²SCAN", "program": "dft", "known_error": "On oxides and halides in our tests, it missed measured formation enthalpies by 0.07 eV per atom and volumes by 1% on average. Its competing phases and elements may have used one too. Put on one zero, their energies agreed within 0.13 meV per atom in nine of ten, but about one magnetic run in fifty ended in another state."}, "notes": ["A learned potential took the relaxation's first steps, and DFT finished it. No distortion of lower symmetry was looked for, except any that an order of spins or orbitals brings, so the crystal may be unstable against one.", "The hull is built from a list of measured and predicted phases of these elements, in the same method. Most of those were relaxed by a learned potential and then loosely by DFT, which in a few left the potential's cell as it was.", "In our tests the cohesive energies of 22 transition metals missed by 0.4 eV per atom on average, and a compound carries its elements' errors in proportion.", "The density takes Tc's mass number as 98.", "A label such as O1 counts that element's sites, in the structure's order.", "The formation energy is relative to fcc Sr (ferromagnetic in r²SCAN, unlike the real metal; the moments lower that metal by about 8 meV per Sr atom), hcp Tc and O₂ molecules.", "Our list of phases has no other structure of this formula, so none was compared.", "Technetium has no stable isotope, so this crystal is radioactive.", "Its gap is called direct or indirect in the zone of the magnetic cell, which is twice as large as the crystal's primitive cell and folds its bands.", "r²SCAN can choose the wrong magnetic order, or give one to a crystal that really has none."], "caution": "Some of these results are doubtful; see the notes after them.", "values": {"formation_energy_eV_per_atom": -2.622, "energy_above_hull_meV_per_atom": 0, "cohesive_energy_eV_per_atom": 5.65, "band_gap_eV": 1.48, "gap_is_direct": false, "least_direct_gap_eV": 1.91, "density_g_per_cm3": 5.73, "volume_Å3_per_atom": 13.95, "magnetic_order": "antiferromagnetic", "kind_of_order_is_decided_in_this_method": true, "net_moment_μB_per_formula_unit": 0.0, "dimensions_of_bonding": 3, "is_polar": false, "nearest_neighbours_Å": {"Tc–O": 1.96, "Sr–O": 2.43}, "neighbours": {"Sr": "9 O (1 at 2.43, 4 at 2.70 and 4 at 2.78 Å)", "Tc": "6 O (4 at 1.96 and 2 at 2.05 Å) [TcO₆ octahedron]", "O1": "2 Tc at 1.96 Å (180° apart) and 4 Sr at 2.70 Å", "O2": "1 Tc at 2.05 Å and 5 Sr (1 at 2.43 and 4 at 2.78 Å)"}, "shortest_distances_of_other_pairs_Å": {"Sr–Tc": 3.34, "Sr–Sr": 3.71, "Tc–Tc": 3.92}, "lowest_mixture_of_other_formulas": [{"formula": "Sr3Tc2O7", "space_group": "I4/mmm", "share_of_atoms": 0.857, "formation_energy_eV_per_atom": -2.541, "structure_is_by_analogy": true}, {"formula": "SrO", "space_group": "Fm-3m", "share_of_atoms": 0.143, "formation_energy_eV_per_atom": -2.976, "structure_is_from": "the Materials Project"}], "energy_above_that_mixture_meV_per_atom": -19}, "structure": {"cell": {"a": 3.925, "c": 12.677}, "sites": [["Sr", "4e", 0, 0, 0.3538], ["Tc", "2a", 0, 0, 0], ["O", "4c", 0, 0.5, 0], ["O", "4e", 0, 0, 0.1619]], "relaxed_in": "r²SCAN", "before_relaxation": {"source": "a calculated one from the Materials Project", "space_group": "I4/mmm", "cell": {"a": 3.845, "c": 12.964}, "sites": [["Sr", "4e", 0, 0, 0.351], ["Tc", "2a", 0, 0, 0], ["O", "4c", 0, 0.5, 0], ["O", "4e", 0, 0, 0.1626]]}}, "notes_on_the_results": {"notes": ["Through its 9 O, Sr shares faces with 5 Sr and 4 Tc, edges with 4 Sr, and corners with 8 Sr and 1 Tc. Through its 6 O, Tc shares faces with 8 Sr, and corners with 2 Sr and 4 Tc (Tc–O–Tc 180°).", "The relaxed crystal is itself among the listed phases, one from the Materials Project, and the Materials Project or the COD lists a sample in its space group.", "Without a U, the gap in r²SCAN of a compound with moments on an open d shell can be several times too narrow."]}, "run_times": {"relaxation_and_ground_state": ["r²SCAN single point, 6 runs: from 6 s (7 atoms, 288 k-points, light settings) to 15 s (7 atoms, 972 k-points, spin-polarised) on 4 vCPUs (AMD EPYC), summing to 61 s.", "r²SCAN single point, 2 runs (14 atoms, spin-polarised): 8 s (144 k-points, light settings) and 8 s (200 k-points) on 16 vCPUs (AMD EPYC).", "r²SCAN relaxation, 2 runs (spin-polarised): 8 s (14 atoms, 48 k-points, 7 steps) and 10 s (7 atoms, 400 k-points, 8 steps) on 16 vCPUs (AMD EPYC).", "r²SCAN single point with band energies, 2 runs (14 atoms, 200 k-points, spin-polarised): 9 s (bands at 24 k-points) and 13 s (bands at 60 k-points) on 16 vCPUs (AMD EPYC).", "Together these used 19 vCPU-minutes."]}}